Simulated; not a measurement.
{"property": "formation energy and charge levels of a defect in a 2D semiconductor or insulator", "host": "monolayer MoTe₂ (2H)", "formula": "MoTe2", "defect": "P on a site of Te beside P on a site of Te across the layer", "symbol": "P_Te–P_Te(across)", "series": ["Atoms on a site of Te, beside another of the same across the layer, in monolayer MoTe₂, with what is put in changing", "Monolayers with P on the site of an anion beside P on the site of an anion across the layer, with the host changing"], "method": "Plane-wave PAW DFT in our DFT code, on a free-standing monolayer that repeats only in its plane, with no symmetry and no vibrations. r²SCAN+rVV10 made 62 rough relaxations in a cell of 36 sites at one k-point, from different sites, remade bonds, random moves and net spins, and from the lowest neutral shapes among 120 relaxations in a learned potential. The search had no starts from the learned potential PET-MAD. In 3,051 other cases its starts gave a neutral form over 0.1 eV (4% of a typical gap) below the other first starts' in 1.0%, and such a form of another defect in 2.4%. That test covered only neutral states. r²SCAN+rVV10 relaxed the lowest few at each charge in the main cell of 108 sites at Γ, and HSE06, which has no dispersion here, relaxed the lowest few of those, and each charge's shape at the next. r²SCAN+rVV10 also tried HSE06's lowest. rev-vdW-DF2 relaxed only r²SCAN+rVV10's lowest, or failing that HSE06's. Each of these three functionals has its own lattice, which is held. Forces were brought under 0.025 eV/Å. The charges from −2 to +2 were tried. The screened hybrid is a single point on HSE06's structure. It is r²SCAN with a share of exact exchange that follows the sheet's calculated screening, from 5% at short range to 100% at long range. Spin–orbit coupling is only in the values that name it, which are single points with any moment along the normal. Each listed charge's lowest state in the main cell was tested by our DFT code's search for lower electronic states. A charged cell is corrected to a lone defect by our own form of the dielectric-slab correction (after Komsa and others, Phys. Rev. X 4, 031044), with r²SCAN+rVV10's static polarisabilities and the far atoms' potentials.", "lab_check_and_known_error": "This kind missed its lab check for levels, sites and ionisation energies, and passed it for the type of doping. The levels were measured by tunnelling in Mo and W dichalcogenides on substrates, while these sheets are free, and are themselves uncertain by 0.1 to 0.35 eV. With spin–orbit shifts added, HSE06's one-electron levels missed 21 measured depths by 0.30 eV on average (14% of the gap, against a mark of 10%), mostly by being shallower, and ordered 87% of clearly different pairs rightly. Its charge transition levels missed 12 by 0.29 eV (15%), the screened hybrid's by 0.27 (14%), and both ordered only 55% rightly. HSE06 had the measured type of doping in 24 of 26 cases, and the site, shape or spin in 10 of 14, some of them measured on thicker crystals, and two hosts' ionisation energies missed by 3% on average. Before doubtful measurements were set aside those were 25 of 29, 10 of 15 and, for three hosts, 6%. No formation energy was checked against a measurement. In r²SCAN+rVV10, and mostly in Mo and W dichalcogenides, a cell about twice as large moved formation energies and levels by 0.02 eV on average (under 1% of the mean energy or gap), though a shallow carrier's can move by 0.2. In that functional VASP repeated 49 formation energies to 0.02 eV on average (0.7% of their mean size), and 99 levels to under 0.01 eV (0.3% of the gap). In 59 cases from across this kind, a search with three times the starts found an HSE06 state that was over 0.1 eV lower (4% of a typical gap) at 10 of 195 charges, by up to 0.85 eV, though at none in a Mo or W dichalcogenide.", "definitions": "A defect counts as named while its guests stay near their sites and no other atom leaves its own by most of a bond. Other defects of the same atoms, such as swaps, weren't searched in full. Charge transition levels are thermodynamic, between the lowest shapes and spins found at each charge, and include the weakly screened energy of charging a sheet in vacuum. Of the band gaps, only the screened hybrid's and G₀W₀'s have that energy too, so a level just beyond another method's edge (a negative depth) can be inside a free sheet's gap. The screened hybrid's depths can be a few tenths of an eV too large, as its gap is mostly wider than G₀W₀'s and lacks spin–orbit coupling. A substrate or a dielectric would narrow the gap, and make donors and acceptors shallower. A carrier spreads over the cell if its mean weight on the outer half of the atoms is over 60% of that on all. A charge that is only such a carrier isn't counted, and a method that doesn't hold a charge has no value for its levels. A defect that is positive at mid-gap acts as a donor, and one that is negative as an acceptor, while a neutral one may still be a deep trap. There two charges are given where a level lies within 0.1 eV, and a neutral defect's spread carrier counts as given up. The screening length is 2π times the in-plane polarisability. One-electron levels are Kohn–Sham eigenvalues above that method's valence band, aligned by the far atoms with no charge correction. They're among the ten bands on either side of the last filled one, less those that spread over the cell. Without spin or spin–orbit coupling each holds two electrons. HSE06's solid reservoirs have r²SCAN+rVV10's cells, which are scaled to its own minimum unless they hold layers, chains or molecules. In a limit that is rich in one of the host's elements, the monolayer sets the other's, and no further compound is considered. A method in which the monolayer is unstable against its elements has no such limits. Heights count from the bent sheet, and nearest atoms are in Å from the defect's middle, with z along the normal. Moments are Hirshfeld's. A small v is a vacancy.", "notes": ["At the charge +2, r²SCAN+rVV10 didn't hold a further hole at the defect.", "At the charge +1, r²SCAN+rVV10 didn't hold a further hole at the defect.", "In HSE06 and the screened hybrid the charge -1 is stable over less than 0.15 eV, which is within the method's error.", "In HSE06 the charge -2 is stable over less than 0.15 eV, which is within the method's error."], "host_values": {"lattice_constants_Å": {"HSE06": [3.512], "r²SCAN+rVV10": [3.54], "rev-vdW-DF2": [3.538]}, "bonds_in_HSE06_Å": {"Mo–Te": [2.7]}, "band_gap_eV": {"HSE06": 1.57, "screened hybrid": 1.9, "r²SCAN+rVV10": 1.17, "rev-vdW-DF2": 1.11, "r²SCAN+rVV10 with spin–orbit coupling": 1.04, "G₀W₀ from r²SCAN, on HSE06's structure": 1.67}, "valence_band_from_the_vacuum_eV": {"HSE06": -5.22, "screened hybrid": -5.4, "r²SCAN+rVV10": -5.08, "rev-vdW-DF2": -5.08, "r²SCAN+rVV10 with spin–orbit coupling": -4.95}, "static_screening_length_in_r²SCAN+rVV10_Å": 67.6, "carriers_trapped_by_the_perfect_sheet": {"about": "In the same cells and methods, the sheet with no defect was searched for a pair of holes or of electrons that traps itself, from joined atoms and broken bonds, and in HSE06 for a single carrier, from a few distortions. A positive depth means that they are lower trapped than in the band, and a negative one that the state is metastable. No barrier to trapping was calculated, and none of this was checked against a measurement.", "states": [{"carriers": "an electron", "structure_in_HSE06": "No bond is made or broken. The largest moment is 0.78 μB, on Mo.", "transition": "(0/-1)", "below_the_conduction_band_eV": {"HSE06": -0.06, "screened hybrid": 0.02}}, {"carriers": "two electrons", "structure_in_HSE06": "No bond is made or broken. The largest moment is 0.80 μB, on Mo.", "transition": "(0/-2)", "below_the_conduction_band_eV": {"HSE06": -0.33, "screened hybrid": -0.24}}]}, "formation_energy_eV_per_formula_unit": {"HSE06": -1.0, "r²SCAN+rVV10": -0.66, "rev-vdW-DF2": -0.53}}, "formation_energy_when_neutral_eV": {"from black P and solid Te (P3_121)": {"HSE06": 0.53, "r²SCAN+rVV10": 0.44, "rev-vdW-DF2": 0.37}, "on the two limits": "They are lower bounds, since a guest's own compounds with the host's elements may form first, which can raise them by several eV.", "Mo-rich, with P from black P": {"HSE06": -0.47, "r²SCAN+rVV10": -0.22, "rev-vdW-DF2": -0.16}, "Te-rich, with P from black P": {"HSE06": 0.53, "r²SCAN+rVV10": 0.44, "rev-vdW-DF2": 0.37}}, "energy_to_part_it_into_its_two_neutral_defects_eV": {"HSE06": 0.82, "r²SCAN+rVV10": 0.77, "rev-vdW-DF2": 0.74}, "charge_with_the_Fermi_level_at_mid_gap": {"HSE06": "0", "screened hybrid": "0", "r²SCAN+rVV10": "0", "rev-vdW-DF2": "0"}, "charges_stable_within_the_gap": {"HSE06": [0, -1, -2], "screened hybrid": [0, -1, -2]}, "charge_transition_levels": [{"transition": "(0/-1)", "from_the_vacuum_eV": {"HSE06": -3.8, "screened hybrid": -3.82, "r²SCAN+rVV10": -3.84, "rev-vdW-DF2": -3.91, "r²SCAN+rVV10 with spin–orbit coupling": -3.83}, "above_the_valence_band_eV": {"HSE06": 1.41, "screened hybrid": 1.58, "r²SCAN+rVV10": 1.24, "rev-vdW-DF2": 1.17, "r²SCAN+rVV10 with spin–orbit coupling": 1.12}, "below_the_conduction_band_eV": {"HSE06": 0.16, "screened hybrid": 0.32, "r²SCAN+rVV10": -0.06, "rev-vdW-DF2": -0.06, "r²SCAN+rVV10 with spin–orbit coupling": -0.08}}, {"transition": "(-1/-2)", "from_the_vacuum_eV": {"HSE06": -3.78, "screened hybrid": -3.77, "r²SCAN+rVV10": -3.78, "rev-vdW-DF2": -3.88, "r²SCAN+rVV10 with spin–orbit coupling": -3.77}, "above_the_valence_band_eV": {"HSE06": 1.44, "screened hybrid": 1.63, "r²SCAN+rVV10": 1.3, "rev-vdW-DF2": 1.2, "r²SCAN+rVV10 with spin–orbit coupling": 1.17}, "below_the_conduction_band_eV": {"HSE06": 0.13, "screened hybrid": 0.27, "r²SCAN+rVV10": -0.12, "rev-vdW-DF2": -0.09, "r²SCAN+rVV10 with spin–orbit coupling": -0.13}, "notes_on_the_results": {"caution": ["In HSE06 the perfect sheet's own level for trapped electrons is deeper than this one or within 0.2 eV of it, so in this step the defect holds them little better, if at all."]}}], "agreement_of_the_methods": "HSE06, r²SCAN+rVV10 and rev-vdW-DF2 agree on the sign of the formation energy from the elements, and span 0.16 eV, or 30% of the largest. HSE06, screened hybrid, r²SCAN+rVV10 and rev-vdW-DF2 agree on its charge at mid-gap. From the vacuum, the 4 functionals' (0/-1) levels span 0.11 eV, or 7% of HSE06's gap. From the vacuum, the 4 functionals' (-1/-2) levels span 0.11 eV, or 7% of HSE06's gap.", "states": [{"charge": 0, "method": "HSE06", "net_spin_μB": 0, "structure": "One P lies 0.70 Å inwards from a site of Te, with 1 P at 2.18 Å and 3 Mo at 2.42 Å. One P lies 0.70 Å inwards from a site of Te, with 1 P at 2.18 Å and 3 Mo at 2.42 Å. The two sites are 3.58 Å apart, one above the other. The P and the other P are 2.18 Å apart.", "Bader_charges_e": ["P -0.46", "P -0.46"], "one_electron_levels_in_the_gap_eV": {"HSE06": [], "r²SCAN+rVV10 with spin–orbit coupling": []}, "nearest_atoms": ["P 0.00 0.00 1.09", "P 0.00 0.00 -1.09", "Mo -1.87 1.08 0.00", "Mo 1.87 1.08 0.00", "Mo 0.00 -2.16 0.00", "Te -1.76 3.03 1.84", "Te 1.76 3.03 1.84", "Te -1.76 3.03 -1.83", "Te 1.75 -3.04 -1.84", "Te 3.51 0.01 1.83", "Te 3.50 0.01 -1.83", "Te -3.50 0.01 -1.83", "Te 1.75 -3.04 1.83", "Te 1.76 3.03 -1.83", "Te -1.75 -3.04 1.83", "Te -1.75 -3.04 -1.84", "Te -3.51 0.01 1.83", "Mo 3.42 -1.98 0.00", "Mo 0.00 3.95 0.00", "Mo -3.42 -1.98 0.00"]}, {"charge": -1, "method": "HSE06", "net_spin_μB": 1, "structure": "One P lies 0.48 Å inwards from a site of Te, with 3 Mo at 2.41 Å. One P lies 0.48 Å inwards from a site of Te, with 3 Mo at 2.41 Å. The two sites are 3.58 Å apart, one above the other. The P and the other P are 2.62 Å apart.", "largest_moments_μB": ["P 0.28", "P 0.28", "Mo 0.15", "Mo 0.15", "Mo 0.15"], "Bader_charges_e": ["P -0.52", "P -0.52"], "one_electron_levels_in_the_gap_eV": {"HSE06": ["0.30: up, filled, 51% on P, 25% on Te, 24% on Mo", "0.15: down, filled, 58% on Mo, 24% on Te, 18% on P", "1.49: down, empty, 50% on P, 31% on Mo, 20% on Te"], "r²SCAN+rVV10 with spin–orbit coupling": ["0.04: filled", "0.30: filled", "1.00: empty"]}, "charge_correction_eV": 0.66, "nearest_atoms": ["P 0.00 0.00 1.31", "P 0.00 0.00 -1.31", "Mo -1.75 1.01 0.00", "Mo 0.00 -2.02 0.00", "Mo 1.75 1.01 0.00", "Te 1.74 -3.01 1.81", "Te 3.48 0.00 1.81", "Te 1.74 3.01 1.81", "Te 1.74 3.01 -1.81", "Te -1.74 -3.01 1.81", "Te -1.74 -3.01 -1.81", "Te -1.74 3.01 1.81", "Te -1.74 3.01 -1.81", "Te 1.74 -3.01 -1.81", "Te 3.48 0.00 -1.81", "Te -3.48 0.00 1.81", "Te -3.48 0.00 -1.81"], "next_states_found": [{"higher_by_eV": {"HSE06": 0.0}, "net_spin_μB": 1, "structure": "One P lies 0.71 Å inwards and 0.07 Å sideways from a site of Te, with 1 P at 2.16 Å and 3 Mo at 2.44 Å. One P lies 0.71 Å inwards and 0.07 Å sideways from a site of Te, with 1 P at 2.16 Å and 3 Mo at 2.44 Å. The two sites are 3.58 Å apart, one above the other. The P and the other P are 2.16 Å apart. Its moments are opposed (a broken-symmetry state), so this isn't a true gap between multiplets."}, {"higher_by_eV": {"HSE06": 0.29}, "net_spin_μB": 1, "structure": "One P lies 0.20 Å inwards from a site of Te, with 3 Mo at 2.43 Å. One P lies 0.20 Å inwards from a site of Te, with 3 Mo at 2.43 Å. The two sites are 3.58 Å apart, one above the other. Of the host's atoms, these have drawn together: Mo–Mo from 3.51 to 3.13 Å. The P and the other P are 3.18 Å apart."}]}, {"charge": -2, "method": "HSE06", "net_spin_μB": 0, "structure": "One P lies 0.22 Å inwards from a site of Te, with 3 Mo at 2.43 Å. One P lies 0.22 Å inwards from a site of Te, with 3 Mo at 2.43 Å. The two sites are 3.58 Å apart, one above the other. The P and the other P are 3.14 Å apart.", "Bader_charges_e": ["P -0.62", "P -0.62"], "one_electron_levels_in_the_gap_eV": {"HSE06": ["0.03: filled, 52% on P, 29% on Te, 19% on Mo", "0.09: filled, 61% on Mo, 22% on Te, 17% on P", "0.17 (×2): filled, 71% on Mo, 24% on Te, 5% on P"], "r²SCAN+rVV10 with spin–orbit coupling": ["0.01 (×2): filled", "0.04 (×2): filled"]}, "charge_correction_eV": 2.68, "nearest_atoms": ["P 0.00 0.00 1.57", "P 0.00 0.00 -1.57", "Mo 0.00 -1.85 0.00", "Mo -1.61 0.93 0.00", "Mo 1.61 0.93 0.00", "Te 1.72 -2.98 -1.78", "Te -3.44 0.00 1.78", "Te -3.44 0.00 -1.78", "Te -1.72 2.98 1.78", "Te -1.72 2.98 -1.78", "Te 1.72 -2.98 1.78", "Te 3.44 0.00 1.78", "Te 3.44 0.00 -1.78", "Te 1.72 2.98 1.78", "Te 1.72 2.98 -1.78", "Te -1.72 -2.98 1.78", "Te -1.72 -2.98 -1.78"]}], "lowest_neutral_shapes_of_the_search": [{"method": "r²SCAN+rVV10, roughly, in the small cell", "above_the_lowest_eV": 0.0, "net_spin_μB": 0, "structure": "One P lies 0.70 Å inwards from a site of Te, with 1 P at 2.19 Å and 3 Mo at 2.43 Å. One P lies 0.69 Å inwards from a site of Te, with 1 P at 2.19 Å and 3 Mo at 2.44 Å. The two sites are 3.58 Å apart, one above the other. The P and the other P are 2.19 Å apart."}, {"method": "r²SCAN+rVV10, roughly, in the small cell", "above_the_lowest_eV": 1.14, "net_spin_μB": 0, "structure": "One P lies 0.19 Å inwards from a site of Te, with 3 Mo at 2.39 and 2.46 (×2) Å. One P lies 0.19 Å inwards from a site of Te, with 3 Mo at 2.39 and 2.46 (×2) Å. The two sites are 3.58 Å apart, one above the other. Of the host's atoms, these have drawn together: Mo–Mo from 3.54 to 3.10 Å and Mo–Mo from 3.54 to 3.11 Å. The P and the other P are 3.20 Å apart."}], "run_times": ["r²SCAN+rVV10 single point in our DFT code (36 atoms): 14 s on 4 vCPUs (AMD EPYC).", "r²SCAN+rVV10 rough relaxations of the search, up to eight in turn, in our DFT code, 15 runs (36 atoms): 26 to 1,620 s each on 4 vCPUs (AMD EPYC 9755).", "relaxations with a learned potential, and not DFT (36 atoms): 5 s on one shared H100.", "r²SCAN+rVV10 single point in our DFT code, 5 runs (108 atoms): 43 to 225 s each on 16 vCPUs (AMD EPYC, AMD EPYC 9755, Intel Xeon 6975P-C).", "r²SCAN+rVV10 relaxation in our DFT code, 8 runs (108 atoms): 140 to 550 s each on 16 vCPUs (AMD EPYC 9755, Intel Xeon 6975P-C).", "HSE06 single point in our DFT code (108 atoms): 14 s on one H100.", "HSE06 relaxation in our DFT code, 8 runs (108 atoms): 13 to 37 s each on one H100.", "HSE06 search for a lower electronic state in our DFT code, 4 runs (108 atoms): 55 to 68 s each on one H100.", "r²SCAN+rVV10 search for a lower electronic state in our DFT code, 4 runs (108 atoms): 734 to 1,103 s each on 16 vCPUs (AMD EPYC 9755, Intel Xeon Platinum 8259CL).", "screened hybrid single point in our DFT code (108 atoms): 31 s on one H200.", "screened hybrid single point with a search for a lower electronic state in our DFT code, 3 runs (108 atoms): 52 to 145 s each on one H100.", "rev-vdW-DF2 single point in our DFT code (108 atoms): 26 s on 16 vCPUs (AMD EPYC).", "rev-vdW-DF2 relaxation with a search for a lower electronic state in our DFT code, 3 runs (108 atoms): 98 to 400 s each on 16 vCPUs (AMD EPYC 9755, Intel Xeon 6975P-C).", "r²SCAN+rVV10 spin–orbit single point in our DFT code (108 atoms): 15 s on one H200.", "r²SCAN+rVV10 spin–orbit single point with a search for a lower electronic state in our DFT code, 3 runs (108 atoms): 23 to 55 s each on one H100."]}